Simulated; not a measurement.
{"material": "amorphous Si₇₀B₁₉Zr₁₁ oxynitride with 12% N", "family": "silicate glasses and oxynitrides", "design": {"base": "Si", "second": "Zr", "second_percent": 11, "third": "B", "third_percent": 19, "fourth": null, "fourth_percent": 0, "nitrogen": 12}, "nominal_atomic_percent": {"B": 6.79, "N": 7.71, "O": 56.54, "Si": 25.03, "Zr": 3.93}, "method": "One cell of this glass, which learned potentials quenched from the melt and DFT then relaxed. One cell's values scatter about the glass's. Springs kept the hot anions from pairing. So fast a quench leaves more disorder than a real glass has, and the composition may really crystallise or unmix. VASP then calculated the cells in r²SCAN+rVV10 at one k-point, without spin. A cell counts as relaxed if no force is over 0.15 eV/Å. A learned potential proposes how the ions follow a strain or a field, and directions in which it slides are pinned. That can leave one cell's modulus a fifth too high. The moduli are Voigt's averages, an upper bound. Neighbours are counted within 1.32 times the cation's usual distance to its three nearest anions, and their means are over the cations. The mean bond length averages each kind of bond's median. The formation energy is from the elements' crystals and molecules, whose runs had their own cutoff and k-meshes, with no correction. The electrons' responses are plain r²SCAN's. The spectrum is of independent electrons on a finer mesh, with the empty bands raised by HSE06's shift. Tauc's line is fitted where α is 30,000 to 200,000 per cm, and no gap is given where it ends well below the cells' lowest transitions. The index is at 633 nm, from ε∞ in a finite field, with that spectrum's dispersion.", "check_against_measurements": {"summary": "Against measurements on dense films and bulk glasses of oxides and oxynitrides, this method's mean error, and its root-mean-square error in a change, were: density 1% low and 5% (45 cases); Young's modulus 18% low and 21% (29 cases); index 1% high and 3% (34 cases); dielectric constant κ 3% low and 37% (76 cases); Tauc gap 13% low and 23% (31 cases, and 1 with no value). Over amorphous materials of all sorts, they were 1% high and 2% for 50 bond lengths, and 1% high and 13% for 53 coordination numbers. No formation energy or thermal conductivity was compared.", "properties": {"density": {"bar": "met", "least_change_taken_as_resolved": "12%"}, "Young's modulus": {"bar": "missed, with an error in a change of 21% (23% among films), against a bar of 11% and 64% for predicting no change", "least_change_taken_as_resolved": "26%"}, "refractive index": {"bar": "missed, with an error in a change of 4.1% among films, against a bar of 3.5% and 19% for predicting no change", "least_change_taken_as_resolved": "7%"}, "dielectric constant κ": {"bar": "missed, with an error in a change of 37% (45% among films), against a bar of 15% and 90% for predicting no change", "least_change_taken_as_resolved": "45%"}, "Tauc gap": {"bar": "missed, with an error in a change of 23%, against a bar of 9% and 39% for predicting no change", "least_change_taken_as_resolved": "26%"}, "mean bond length": {"bar": "missed, with an error in a change of 2.7% among films, against a bar of 2% and 22% for predicting no change", "least_change_taken_as_resolved": "4%"}, "mean coordination number": {"bar": "missed, with an error in a change of 13% (15% among films), against a bar of 10% and 69% for predicting no change", "least_change_taken_as_resolved": "17%"}}}, "caution": "Some of these results are doubtful; see the notes after them.", "atoms_in_the_cell": {"B": 6, "N": 8, "O": 57, "Si": 26, "Zr": 4}, "density_g_per_cm3": 2.532, "youngs_modulus_gpa": 78.342, "mean_coordination": 3.972, "mean_bond_length_angstrom": 1.669, "formation_energy_ev_per_atom": -2.677, "bulk_modulus_gpa": 49.942, "shear_modulus_gpa": 31.626, "failures": [], "structure_from_the_learned_potential": {"cubic_cell_side_angstrom": 11.274, "positions_angstrom": {"B": [[8.728, 6.172, 10.325], [7.55, 3.753, 7.631], [5.426, 2.694, 7.033], [9.394, 0.029, 10.505], [3.696, 2.971, 9.01], [1.363, 3.3, 3.269]], "N": [[9.656, 8.646, 7.056], [3.663, 6.206, 1.44], [3.532, 0.55, 4.653], [7.685, 7.049, 9.725], [6.073, 7.399, 0.865], [4.441, 2.297, 7.971], [6.112, 4.862, 2.074], [8.381, 11.08, 9.787]], "O": [[1.888, 2.051, 3.119], [3.581, 4.33, 8.992], [4.349, 5.117, 3.992], [10.036, 6.381, 9.956], [0.546, 8.777, 3.51], [0.608, 7.251, 5.698], [2.472, 8.929, 5.403], [4.057, 10.695, 7.295], [6.927, 3.818, 4.396], [8.357, 2.65, 7.648], [3.087, 2.23, 9.977], [7.882, 4.924, 8.217], [0.828, 6.214, 8.679], [1.488, 1.211, 0.504], [3.58, 11.105, 11.072], [4.919, 2.593, 3.657], [5.983, 0.329, 8.827], [8.641, 6.951, 2.715], [7.433, 7.1, 6.953], [1.139, 11.083, 4.345], [1.844, 1.238, 7.088], [9.463, 9.64, 2.821], [7.118, 9.488, 7.915], [5.408, 6.172, 8.377], [10.736, 1.511, 8.481], [1.393, 4.07, 2.138], [7.603, 9.362, 5.44], [10.35, 5.1, 1.673], [4.922, 9.785, 1.675], [0.463, 4.415, 10.819], [10.487, 2.346, 6.084], [4.867, 7.663, 3.33], [0.807, 3.723, 4.457], [2.344, 6.855, 3.74], [5.322, 5.112, 10.761], [1.531, 0.13, 9.442], [10.145, 10.42, 4.943], [10.744, 2.548, 1.21], [9.17, 0.184, 6.959], [5.605, 1.488, 6.202], [8.473, 8.518, 0.546], [2.779, 8.71, 0.637], [6.37, 9.395, 10.358], [6.285, 3.706, 7.064], [7.106, 9.11, 2.715], [8.314, 5.251, 11.203], [2.648, 10.878, 2.226], [11.111, 0.118, 2.371], [8.22, 3.092, 2.259], [1.17, 6.822, 0.012], [8.386, 1.402, 4.332], [0.368, 10.531, 7.237], [10.45, 0.23, 11.198], [9.454, 3.902, 4.313], [6.1, 0.157, 3.95], [3.464, 6.802, 10.097], [10.567, 4.951, 6.414]], "Si": [[0.791, 0.659, 8.116], [5.315, 5.807, 0.96], [7.001, 10.394, 9.232], [3.471, 10.1, 1.075], [2.453, 0.864, 10.553], [1.512, 7.963, 4.559], [5.677, 8.458, 2.179], [11.068, 10.227, 3.553], [5.577, 4.117, 3.48], [8.557, 8.429, 2.175], [5.049, 1.216, 4.5], [7.956, 8.636, 6.84], [8.225, 2.927, 3.845], [11.271, 1.05, 1.072], [10.157, 10.187, 6.586], [3.778, 6.421, 3.162], [4.405, 5.615, 9.526], [0.118, 4.055, 1.116], [7.016, 6.338, 8.326], [2.327, 0.56, 3.481], [2.749, 7.122, 0.272], [4.912, 0.663, 7.705], [9.624, 1.719, 7.288], [10.705, 3.768, 5.32], [7.116, 8.087, 10.959], [0.343, 5.927, 10.205]], "Zr": [[10.854, 6.721, 7.206], [2.46, 10.789, 6.073], [8.372, 5.069, 1.882], [7.936, 10.715, 4.1]]}}, "structure_relaxed_by_dft": {"cubic_cell_side_angstrom": 11.272, "positions_angstrom": {"B": [[8.735, 6.177, 10.307], [7.555, 3.752, 7.641], [5.432, 2.697, 7.029], [9.377, 0.037, 10.484], [3.693, 2.965, 9.0], [1.374, 3.313, 3.289]], "N": [[9.636, 8.645, 7.062], [3.661, 6.209, 1.432], [3.534, 0.546, 4.658], [7.692, 7.057, 9.709], [6.078, 7.408, 0.862], [4.454, 2.298, 7.97], [6.111, 4.856, 2.059], [8.443, 11.05, 9.671]], "O": [[1.883, 2.057, 3.128], [3.579, 4.328, 8.997], [4.35, 5.113, 3.974], [10.046, 6.362, 9.913], [0.549, 8.771, 3.513], [0.572, 7.225, 5.695], [2.445, 8.916, 5.432], [4.072, 10.69, 7.283], [6.937, 3.838, 4.383], [8.362, 2.653, 7.665], [3.065, 2.211, 9.949], [7.877, 4.925, 8.235], [0.849, 6.178, 8.66], [1.458, 1.208, 0.492], [3.565, 11.108, 11.077], [4.944, 2.586, 3.658], [6.009, 0.333, 8.812], [8.63, 6.95, 2.749], [7.434, 7.075, 6.926], [1.139, 11.083, 4.358], [1.855, 1.231, 7.107], [9.481, 9.635, 2.813], [7.078, 9.449, 7.904], [5.403, 6.183, 8.367], [10.726, 1.509, 8.486], [1.414, 4.097, 2.16], [7.595, 9.355, 5.425], [10.366, 5.136, 1.69], [4.918, 9.795, 1.676], [0.468, 4.41, 10.83], [10.486, 2.34, 6.086], [4.872, 7.662, 3.32], [0.809, 3.731, 4.475], [2.349, 6.856, 3.75], [5.326, 5.127, 10.75], [1.508, 0.1, 9.446], [10.136, 10.41, 4.941], [10.757, 2.577, 1.27], [9.149, 0.187, 6.94], [5.606, 1.482, 6.187], [8.498, 8.497, 0.544], [2.767, 8.714, 0.641], [6.405, 9.423, 10.377], [6.3, 3.699, 7.054], [7.119, 9.115, 2.698], [8.324, 5.289, 11.219], [2.629, 10.869, 2.234], [11.104, 0.135, 2.394], [8.226, 3.09, 2.254], [1.165, 6.827, 11.272], [8.382, 1.407, 4.351], [0.35, 10.533, 7.233], [10.37, 0.286, 11.251], [9.457, 3.899, 4.312], [6.099, 0.142, 3.932], [3.463, 6.813, 10.089], [10.54, 4.938, 6.436]], "Si": [[0.781, 0.652, 8.119], [5.319, 5.816, 0.952], [7.018, 10.384, 9.208], [3.462, 10.104, 1.081], [2.432, 0.856, 10.545], [1.495, 7.945, 4.574], [5.682, 8.468, 2.172], [11.074, 10.227, 3.56], [5.579, 4.116, 3.468], [8.572, 8.422, 2.176], [5.052, 1.202, 4.495], [7.941, 8.62, 6.828], [8.225, 2.926, 3.847], [11.251, 1.07, 1.097], [10.137, 10.184, 6.586], [3.776, 6.422, 3.155], [4.4, 5.62, 9.516], [0.136, 4.081, 1.142], [7.014, 6.342, 8.316], [2.327, 0.566, 3.49], [2.748, 7.127, 0.268], [4.93, 0.664, 7.693], [9.614, 1.714, 7.289], [10.702, 3.765, 5.33], [7.131, 8.09, 10.953], [0.354, 5.914, 10.189]], "Zr": [[10.828, 6.71, 7.224], [2.463, 10.776, 6.093], [8.378, 5.076, 1.895], [7.94, 10.709, 4.089]]}}, "notes_on_the_results": {"known_limit": "Over the 6 cells of amorphous Si₇₀B₁₉Zr₁₁ oxynitride with 12% N, 4 of the 40 B atoms have only two neighbours. The learned potential's fast quench often leaves such atoms, so boron's coordination here, and the properties that depend on it, needn't be a real glass's."}, "run_times": ["melt and quench on the learned potential PET-MAD-S 1.6 (with VASP's single points, to correct its pressure), 6 runs (98 to 101 atoms): 3,990 to 5,802 s each on 4 vCPUs (Intel Xeon).", "r²SCAN+rVV10 relaxation in VASP, 6 runs (98 to 101 atoms): 298 to 869 s each on 16 vCPUs (AMD EPYC, Intel Xeon).", "r²SCAN response to a field in VASP, 4 runs (98 atoms): 903 to 2,129 s each on 16 vCPUs (AMD EPYC, Intel Xeon).", "r²SCAN response to a field in VASP (again, by damped steps, as the Born charges had missed their sum rule), 3 runs (98 atoms): 2,029 to 3,596 s each on 16 vCPUs (AMD EPYC).", "r²SCAN+rVV10 force constants in VASP, 4 runs (98 atoms): 436 to 615 s each on 16 vCPUs (AMD EPYC, Intel Xeon).", "r²SCAN+rVV10 elastic constants in VASP, 6 runs (98 to 101 atoms): 774 to 1,184 s each on 16 vCPUs (AMD EPYC, Intel Xeon).", "HSE06 levels in VASP, 4 runs (98 atoms): 137 to 241 s each on 16 vCPUs (AMD EPYC, Intel Xeon).", "r²SCAN optical spectrum in VASP, 4 runs (98 atoms): 457 to 730 s each on 16 vCPUs (AMD EPYC, Intel Xeon)."]}